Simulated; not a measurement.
{"formula": "In3Ga2Bi4", "space_group": "C2/m", "property": "optical response and colour of a metal", "method": {"name": "r²SCAN+rVV10", "program": "dft", "known_error": "In our tests on 21 metals, its reflectance near 633 nm missed the measured one by 4 percentage points in the median, but by 19 to 28 in copper, TiN and AuAl₂, and in an earlier test by 38 in VN."}, "notes": ["The spectrum is that of independent particles, without local fields or spin–orbit coupling. The free electrons' damping isn't calculated, but taken as 0.1 eV. The transitions between bands are smeared by 0.1 eV, and their lifetimes, which would smooth peaks and dips, are left out.", "A reflectance is a flat surface's at normal incidence, and the colour is that of its mirror reflection in daylight. They and ε are means over polarisations. The film is free-standing and has that mean ε, and the sunlight is AM1.5G. The sphere is far smaller than the wavelength, and a value for a range is a mean over photon energy.", "The lowest plasmon is taken as the first energy at which ε₁ rises through zero with an ε₂ under 2, or under 5 if that zero is sharp. The strongest peak of energy loss can lie far higher. Over 8 eV ε₁ often grazes zero, so the plasmon can be many eV wide, and another zero could have counted. Its energy hasn't been tested against measurement."], "values": {"unscreened_plasma_energy_of_free_electrons_eV": 4.95, "least_unscreened_plasma_energy_over_polarisations_eV": 4.19, "polarisation_of_plasmon_and_onset": "in the direction in which the crystal conducts best", "lowest_plasmon_eV": 13.21, "interband_onset_eV": null, "reflectance_percent": {"450 nm": 75, "550 nm": 75, "633 nm": 74, "650 nm": 74}, "permittivity_at_633_nm": {"ε1": -21, "ε2": 33}, "interband_ε2": {"0.5 eV": 133, "0.75 eV": 81, "1 eV": 70, "1.25 eV": 59, "1.5 eV": 45, "2 eV": 32, "3 eV": 12, "5 eV": 4.1}, "plasmonic_quality_−ε1/ε2_at_633_nm": 0.62, "colour_CIELAB": {"L*": 89, "a*": 0, "b*": 0, "C*": 0}, "sunlight_absorbed_by_an_opaque_piece_percent": 25, "daylight_through_a_10_nm_film_percent": 12, "width_of_hyperbolic_range_eV": 0.0, "absorption_of_a_small_sphere_in_water_um2_per_um3": {"400 to 700 nm": 8.2, "700 to 1350 nm": 2.4}, "mean_interband_ε2_from_800_to_2500_nm": 72}, "structure": {"cell": {"a": 13.457, "b": 4.354, "c": 10.24, "beta": 122.85}, "sites": [["In", "2a", 0, 0, 0], ["In", "4i", 0.3687, 0, 0.3293], ["Ga", "4i", 0.2945, 0, 0.6532], ["Bi", "4i", 0.0707, 0, 0.3607], ["Bi", "4i", 0.3219, 0, 0.9525]], "relaxed_in": "r²SCAN+rVV10", "starting_structure": "a calculated one from the Alexandria database"}, "ground_state": {"method": "r²SCAN+rVV10", "program": "dft", "energy_above_hull_meV_per_atom": 92, "magnetic_order": "none"}, "notes_on_the_results": {"notes": ["The free electrons' plasma energy is 4.95 eV (5.5 along b, 5.1 at 21° from a and 4.2 at 54° from c). The plasmon is given for light polarised in the direction in which the crystal conducts best. With the transitions between bands, the lowest plasmon lies at 13.21 eV, where that polarisation's ε₁ rises through zero and ε₂, with the free electrons' part, is 0.37.", "For light polarised in the direction in which the crystal conducts best, the ε₂ of the transitions between bands is already over 1 at 0.3 eV, the lowest energy that is looked at, so no onset is given. A clear window, in which it stays under 1 just above the plasmon, is looked for only where the plasmon lies under 5 eV.", "At 633 nm, depending on the polarisation, the reflectance runs from 70 to 77%, a contrast of 7 points.", "The absorption of a small sphere of it in water has no strong, clear peak between 0.5 and 5 eV, but rises to 92 μm² per μm³ by 5 eV. The sphere's plasmon needs ε₁ near −3.5 and a small ε₂.", "From 0.68 eV to 1.13 eV, ε₁ is negative for one polarisation and positive for another. But to count as hyperbolic it has to be larger in size than ε₂ in both, and no such range is 0.05 eV wide. Within that stretch it comes nearest at 0.81 eV, where ε is −78 + 91i along b and 15 + 74i at 17° from c."]}, "run_times": {"this_property": ["r²SCAN+rVV10 single point with independent-particle optics (9 atoms, 240 k-points, 133 bands, k·p interpolation between the k-points): 76 s on 16 vCPUs (AMD EPYC)."]}}